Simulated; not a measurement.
{"formula": "Ba2Ag5Al4Ge", "space_group": "Amm2", "property": "relaxed structure and formation energy", "method": {"name": "r²SCAN", "program": "dft", "known_error": "On alloys and other crystals with few anions or none in our tests, it missed measured formation enthalpies by 0.05 eV per atom and volumes by 1.5% on average. Its competing phases and elements may have used any of our builds. Put on one zero, their energies agreed within 0.13 meV per atom in nine of ten, but about one magnetic run in fifty ended in another state."}, "notes": ["A learned potential took the relaxation's first steps, and DFT finished it. No distortion of lower symmetry was looked for, except any that an order of spins or orbitals brings, so the crystal may be unstable against one.", "The hull is built from a list of measured and predicted phases of these elements, in the same method. Most of those were relaxed by a learned potential and then loosely by DFT, which in a few left the potential's cell as it was.", "In our tests the cohesive energies of 22 transition metals missed by 0.4 eV per atom on average, and a compound carries its elements' errors in proportion.", "The states at the Fermi level are averaged over about 0.1 eV.", "A label such as Ba1 counts that element's sites, in the structure's order.", "The formation energy is relative to bcc Ba, fcc Ag, fcc Al and diamond Ge.", "Our list of phases has no other structure of this formula, so none was compared."], "values": {"formation_energy_eV_per_atom": -0.311, "energy_above_hull_meV_per_atom": 13, "cohesive_energy_eV_per_atom": 3.37, "band_gap_eV": 0.0, "states_at_fermi_level_per_eV_per_atom": 0.29, "unenhanced_sommerfeld_coefficient_mJ_per_K2_per_mol_of_atoms": 0.69, "density_g_per_cm3": 6.2, "volume_Å3_per_atom": 22.22, "magnetic_order": "none", "dimensions_of_bonding": 3, "is_polar": true, "nearest_neighbours_Å": {"Ag–Al": 2.62, "Al–Ge": 2.76, "Ba–Ag": 3.42}, "neighbours": {"Ba1": "9 Ag (7 at 3.43 to 3.56 and 2 at 4.14 Å), 2 Ge at 3.46 Å, 8 Al (4 at 3.86 and 4 at 3.89 Å) and 2 Ba at 4.19 Å", "Ba2": "10 Ag (8 at 3.42 to 3.55 and 2 at 4.22 Å), 1 Ge at 3.48 Å, 8 Al (4 at 3.80 and 4 at 3.92 Å) and 2 Ba at 4.19 Å", "Ag1": "4 Al at 2.71 Å, 2 Ag at 2.84 Å, 2 Ge at 3.07 Å and 3 Ba (1 at 3.46 and 2 at 3.48 Å)", "Ag2": "4 Al (2 at 2.63 and 2 at 2.75 Å), 3 Ag (1 at 2.84 and 2 at 3.00 Å) and 4 Ba (1 at 3.43, 2 at 3.55 and 1 at 4.14 Å)", "Ag3": "4 Al (2 at 2.62 and 2 at 2.78 Å), 1 Ge at 2.76 Å, 2 Ag at 3.00 Å and 4 Ba (1 at 3.42, 2 at 3.56 and 1 at 4.22 Å)", "Al": "5 Ag at 2.62 to 2.78 Å, 2 Al at 2.74 and 2.77 Å, 1 Ge at 2.76 Å and 4 Ba at 3.80 to 3.92 Å", "Ge": "4 Al at 2.76 Å, 4 Ag (2 at 2.76 and 2 at 3.07 Å) and 3 Ba (2 at 3.46 and 1 at 3.48 Å)"}, "lowest_mixture_of_other_formulas": [{"formula": "BaAg3Al2", "space_group": "Cmcm", "share_of_atoms": 0.742, "formation_energy_eV_per_atom": -0.292, "structure_is_from": "OQMD"}, {"formula": "BaAl2Ge2", "space_group": "Pnma", "share_of_atoms": 0.188, "formation_energy_eV_per_atom": -0.495, "structure_is_from": "the Materials Project"}, {"formula": "Ag4Al", "space_group": "P2_13", "share_of_atoms": 0.054, "formation_energy_eV_per_atom": -0.062, "structure_is_by_analogy": true}, {"formula": "Ba2AgGe3", "space_group": "Fddd", "share_of_atoms": 0.016, "formation_energy_eV_per_atom": -0.621, "structure_is_by_analogy": true}], "energy_above_that_mixture_meV_per_atom": 13}, "structure": {"cell": {"a": 5.51, "b": 11.083, "c": 8.73}, "sites": [["Ba", "2a", 0, 0, 0], ["Ba", "2b", 0.5, 0, 0.3609], ["Ag", "2a", 0, 0, 0.6039], ["Ag", "4d", 0, 0.2003, 0.4003], ["Ag", "4e", 0.5, 0.1995, 0.9491], ["Al", "8f", 0.2486, 0.2041, 0.6732], ["Ge", "2b", 0.5, 0, 0.7595]], "relaxed_in": "r²SCAN", "before_relaxation": {"source": "a calculated one, made by putting other elements into a structure from the Materials Project or the Crystallography Open Database and relaxing it with the learned potential PET-OMat", "space_group": "Amm2", "cell": {"a": 5.538, "b": 11.158, "c": 8.805}, "sites": [["Ba", "2a", 0, 0, 0], ["Ba", "2b", 0.5, 0, 0.3569], ["Ag", "2a", 0, 0, 0.6022], ["Ag", "4d", 0, 0.1999, 0.3954], ["Ag", "4e", 0.5, 0.1996, 0.9445], ["Al", "8f", 0.2484, 0.2052, 0.669], ["Ge", "2b", 0.5, 0, 0.7604]]}}, "notes_on_the_results": {"notes": ["No lower state came from starting with parallel spins."]}, "run_times": {"relaxation_and_ground_state": ["The learned potential PET-MAD, first guess at the structure, which DFT may not use (12 atoms): 14 s on 4 vCPUs (AMD EPYC).", "r²SCAN single point, 4 runs (12 atoms): from 16 s (120 k-points, light settings) to 33 s (120 k-points, spin-polarised, light settings) on 4 vCPUs (AMD EPYC), summing to 1.8 min.", "r²SCAN single point (12 atoms, 336 k-points): 17 s on 16 vCPUs (AMD EPYC).", "r²SCAN relaxation (12 atoms, 180 k-points, 5 steps): 21 s on 16 vCPUs (AMD EPYC).", "r²SCAN single point with band energies (12 atoms, 180 k-points, bands at 137 k-points): 21 s on 16 vCPUs (AMD EPYC).", "Together these used 24 vCPU-minutes."]}}